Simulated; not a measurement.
{"formula": "Ba7Fe6S14", "space_group": "C2/c", "property": "electric field gradients and quadrupole couplings", "method": {"name": "r²SCAN+rVV10", "program": "dft", "known_error": "In our tests on 74 crystals, none a known magnet or with a U, 83 quadrupole couplings lay typically 10% from the measured ones, but small ones can be far off, and in four salts with nearly degenerate d orbitals Fe's Mössbauer splittings were mostly 1.6 to 3 times too large."}, "notes": ["The gradients are for atoms at rest. Vzz is the tensor's principal value of largest size. A coupling is the size of eQVzz/h, for the isotope's tabulated quadrupole moment Q (Stone, IAEA, INDC(NDS)-0833, 2021). A site's number counts its element's sites in the structure's order.", "The remaining notes are on the crystal's structure and ground state.", "Without a U, the gap in r²SCAN+rVV10 of a compound with moments on an open d shell can be several times too narrow.", "r²SCAN+rVV10 can choose the wrong magnetic order, or give one to a crystal that really has none."], "caution": "Some of these results are doubtful; see the notes after them.", "structure": {"cell": {"a": 25.46, "b": 8.203, "c": 14.877, "beta": 118.49}, "sites": [["Ba", "4e", 0, 0.1757, 0.25], ["Ba", "8f", 0.0093, 0.2872, 0.5755], ["Ba", "8f", 0.1735, 0.0392, 0.233], ["Ba", "8f", 0.1823, 0.4706, 0.8735], ["Fe", "8f", 0.1361, 0.2346, 0.515], ["Fe", "8f", 0.1372, 0.0741, 0.9511], ["Fe", "8f", 0.14, 0.4521, 0.0877], ["S", "8f", 0.0702, 0.0299, 0.4998], ["S", "8f", 0.0758, 0.4455, 0.4247], ["S", "8f", 0.0853, 0.1583, 0.7892], ["S", "8f", 0.0874, 0.3577, 0.1649], ["S", "8f", 0.1933, 0.1394, 0.4468], ["S", "8f", 0.1942, 0.3233, 0.6796], ["S", "8f", 0.1987, 0.2611, 0.0678]], "relaxed_in": "r²SCAN+rVV10", "starting_structure": "a measured one from the Crystallography Open Database"}, "values": {"sites": {"Ba1": {"Vzz_1e21_V_per_m2": 3.83, "asymmetry": 0.71, "isotope": "137Ba", "quadrupole_coupling_size_MHz": 21.8, "highest_NQR_line_MHz": 11.8}, "Ba2": {"Vzz_1e21_V_per_m2": 8.16, "asymmetry": 0.17, "isotope": "137Ba", "quadrupole_coupling_size_MHz": 46.5, "highest_NQR_line_MHz": 23.4}, "Ba3": {"Vzz_1e21_V_per_m2": 4.76, "asymmetry": 0.39, "isotope": "137Ba", "quadrupole_coupling_size_MHz": 27.2, "highest_NQR_line_MHz": 13.9}, "Ba4": {"Vzz_1e21_V_per_m2": 5.21, "asymmetry": 0.63, "isotope": "137Ba", "quadrupole_coupling_size_MHz": 29.7, "highest_NQR_line_MHz": 15.8}, "Fe1": {"Vzz_1e21_V_per_m2": -3.6, "asymmetry": 0.65}, "Fe2": {"Vzz_1e21_V_per_m2": 7.17, "asymmetry": 0.18}, "Fe3": {"Vzz_1e21_V_per_m2": 7.65, "asymmetry": 0.13}, "S1": {"Vzz_1e21_V_per_m2": 1.23, "asymmetry": 0.82, "isotope": "33S", "quadrupole_coupling_size_MHz": 2.06, "highest_NQR_line_MHz": 1.14}, "S2": {"Vzz_1e21_V_per_m2": 1.97, "asymmetry": 0.67, "Vzz_axis": "towards a neighbouring Fe", "isotope": "33S", "quadrupole_coupling_size_MHz": 3.31, "highest_NQR_line_MHz": 1.77}, "S3": {"Vzz_1e21_V_per_m2": -1.86, "asymmetry": 0.6, "isotope": "33S", "quadrupole_coupling_size_MHz": 3.12, "highest_NQR_line_MHz": 1.65}, "S4": {"Vzz_1e21_V_per_m2": 2.85, "asymmetry": 0.59, "Vzz_axis": "towards a neighbouring Fe", "isotope": "33S", "quadrupole_coupling_size_MHz": 4.79, "highest_NQR_line_MHz": 2.53}, "S5": {"Vzz_1e21_V_per_m2": -1.9, "asymmetry": 0.65, "isotope": "33S", "quadrupole_coupling_size_MHz": 3.19, "highest_NQR_line_MHz": 1.7}, "S6": {"Vzz_1e21_V_per_m2": -2.4, "asymmetry": 0.63, "Vzz_axis": "at 82° to its shortest bond (to Fe)", "isotope": "33S", "quadrupole_coupling_size_MHz": 4.02, "highest_NQR_line_MHz": 2.14}, "S7": {"Vzz_1e21_V_per_m2": 3.06, "asymmetry": 0.48, "Vzz_axis": "at 40° to its shortest bond (to Fe)", "isotope": "33S", "quadrupole_coupling_size_MHz": 5.13, "highest_NQR_line_MHz": 2.66}}}, "ground_state": {"method": "r²SCAN+rVV10", "program": "dft", "energy_above_hull_meV_per_atom": 0, "magnetic_order": "antiferromagnetic"}, "notes_on_the_results": {"notes": ["By Löwdin's projections, S4's p orbital along the axis of Vzz holds 1.59 electrons, and the two across it 1.64 each on average; S6's p orbital along the axis of Vzz holds 1.66 electrons, and the two across it 1.61 each on average; S7's p orbital along the axis of Vzz holds 1.59 electrons, and the two across it 1.64 each on average. These counts move charge from anions to cations, so they compare only between sites with like neighbours, and to about 0.03 electron. In our tests an imbalance of under 0.2 electron followed the gradient poorly.", "The gradients are those of the magnetic state, whose order, uneven filling of the orbitals or slight distortion can give a site a gradient or an asymmetry that the structure's symmetry forbids. Where it makes a site's atoms differ, the largest is given. Vzz runs from +1.12 to +1.23 at S1, from +1.91 to +1.97 at S2 and from −1.90 to −1.81 at S5. An NQR line leaves out the hyperfine field of that order, which would split it.", "Where the asymmetry is near 1, Vzz's sign and axis say little."]}, "run_times": {"this_property": ["r²SCAN+rVV10 single point with electric field gradients (108 atoms, 18 k-points, spin-polarised): 8.4 min on 32 vCPUs (AMD EPYC).", "r²SCAN+rVV10 single point (108 atoms, 18 k-points, spin-polarised): 13 min on 32 vCPUs (AMD EPYC).", "Together these used 12 vCPU-hours."]}}